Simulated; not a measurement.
{"formula": "Sc4SeS5", "space_group": "C2/m", "property": "electronic permittivity and Born charges", "method": {"name": "HSE06 perturbation theory, with the ions held, on the structure from r²SCAN", "program": "dft", "known_error": "In our tests of HSE06 on 19 crystals without moments, the electronic permittivity was typically 2% from the measured one, and at worst 35% too low."}, "notes": ["The structure's stability wasn't tested in HSE06."], "caution": "Some of these results are doubtful; see the notes after them.", "values": {"electronic_permittivity": null, "refractive_index": null, "principal_refractive_indices": null, "birefringence": null, "reflectance_below_the_gap": null, "electronic_polarisability_Å3_per_formula_unit": null, "electronic_permittivity_tensor": null, "born_charges_e": null}, "structure": {"cell": {"a": 16.132, "b": 3.732, "c": 7.65, "beta": 105.49}, "sites": [["Sc", "4i", 0.1809, 0, 0.1175], ["Sc", "4i", 0.495, 0, 0.7297], ["Se", "2a", 0, 0, 0], ["S", "2c", 0, 0, 0.5], ["S", "4i", 0.3386, 0, 0.1343], ["S", "4i", 0.3379, 0, 0.674]], "relaxed_in": "r²SCAN", "starting_structure": "a calculated one from the Alexandria database"}, "ground_state": {"method": "r²SCAN", "program": "dft", "energy_above_hull_meV_per_atom": 95, "magnetic_order": "none"}, "notes_on_the_results": {"notes": ["The numbers that follow are only as calculated, and are too unsure to count as results. The response to a field didn't converge with the k-points of our usual mesh, and no finer one was run.", "Electronic permittivity ε∞, with the ions held: 6.73 along b, and from 5.66 to 6.96 in the plane of a and c, with a mean of 6.45. Well below the gap and above the vibrations, the mean gives a refractive index of 2.539, and the birefringence is 0.259.", "Born charges in e, as means over directions: Sc1 +3.59 (principal values +2.08, +4.18 and +4.51), Sc2 +4.09, Se −2.52 (principal values −2.75, −2.72 and −2.10), S1 −2.96 (principal values −4.30, −3.93 and −0.66), S2 −2.60 (principal values −4.10, −2.17 and −1.52), S3 −2.34 (principal values −3.00, −2.70 and −1.33).", "Where the gap without exact exchange is narrow or closed, as it is here, HSE06's electronic permittivity can be far off.", "The remaining notes are on the crystal's structure and ground state.", "In r²SCAN, a gap as narrow as this crystal's is often half the real one, or less."]}, "run_times": {"this_property": ["HSE06 single point (10 atoms, 36 k-points): 19 s on 16 vCPUs (Intel Xeon).", "HSE06 DFPT permittivity and Born charges with their ground state (10 atoms, 36 k-points): 12 min on 16 vCPUs (Intel Xeon).", "Together these used 3.4 vCPU-hours."]}}